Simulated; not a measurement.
{"formula": "Sc4SeS3", "space_group": "Cmmm", "property": "optical response and colour of a metal", "method": {"name": "r²SCAN", "program": "dft", "known_error": "In our tests on 21 metals, its reflectance near 633 nm missed the measured one by 4 percentage points in the median, but by 19 to 28 in copper, TiN and AuAl₂, and in an earlier test by 38 in VN."}, "notes": ["The spectrum is that of independent particles, without local fields or spin–orbit coupling. The free electrons' damping isn't calculated, but taken as 0.1 eV. The transitions between bands are smeared by 0.1 eV, and their lifetimes, which would smooth peaks and dips, are left out.", "A reflectance is a flat surface's at normal incidence, and the colour is that of its mirror reflection in daylight. They and ε are means over polarisations. The film is free-standing and has that mean ε, and the sunlight is AM1.5G. The sphere is far smaller than the wavelength, and a value for a range is a mean over photon energy. The dip is the lowest clear local minimum from 390 to 750 nm, and its place is only rough.", "The lowest plasmon is taken as the first energy at which ε₁ rises through zero with an ε₂ under 2, or under 5 if that zero is sharp. The strongest peak of energy loss can lie far higher."], "caution": "The crystal's structure or ground state is in some doubt; see the notes after the results.", "values": {"unscreened_plasma_energy_of_free_electrons_eV": 4.04, "least_unscreened_plasma_energy_over_polarisations_eV": 3.32, "polarisation_of_plasmon_and_onset": "along c", "lowest_plasmon_eV": 2.74, "interband_onset_eV": null, "width_of_clear_window_above_plasmon_eV": 0.0, "reflectance_percent": {"450 nm": 21, "550 nm": 58, "633 nm": 67, "650 nm": 68}, "permittivity_at_633_nm": {"ε1": -6.5, "ε2": 5.3}, "dip_in_reflectance": {"wavelength_nm": 410, "reflectance_percent": 5}, "interband_ε2": {"0.5 eV": 22, "0.75 eV": 52, "1 eV": 28, "1.25 eV": 15, "1.5 eV": 8.5, "2 eV": 4.7, "3 eV": 1.1, "5 eV": 6.6}, "plasmonic_quality_−ε1/ε2_at_633_nm": 1.2, "colour_CIELAB": {"L*": 81, "a*": -7, "b*": 41, "C*": 42}, "sunlight_absorbed_by_an_opaque_piece_percent": 38, "daylight_through_a_10_nm_film_percent": 66, "width_of_hyperbolic_range_eV": 0.0, "absorption_of_a_small_sphere_in_water_um2_per_um3": {"400 to 700 nm": 45, "700 to 1350 nm": 6.5}, "mean_interband_ε2_from_800_to_2500_nm": 27}, "structure": {"cell": {"a": 7.48, "b": 10.549, "c": 3.724}, "sites": [["Sc", "4g", 0.2283, 0, 0], ["Sc", "4j", 0, 0.2384, 0.5], ["Se", "2c", 0.5, 0, 0.5], ["S", "2d", 0, 0, 0.5], ["S", "4e", 0.25, 0.25, 0]], "relaxed_in": "r²SCAN", "starting_structure": "a calculated one from the Alexandria database"}, "ground_state": {"method": "r²SCAN", "program": "dft", "energy_above_hull_meV_per_atom": 32, "magnetic_order": "none"}, "notes_on_the_results": {"notes": ["The free electrons' plasma energy is 4.04 eV (3.3 along a, 3.9 along b and 4.7 along c). The plasmon is given for light polarised along c, where the crystal conducts best. With the transitions between bands, the lowest plasmon lies at 2.74 eV, where that polarisation's ε₁ rises through zero and ε₂, with the free electrons' part, is 1.2. By axis, the lowest plasmons are: 2.81 eV (a zero at 0.51 eV is too damped) along a, 2.79 eV (a zero at 0.58 eV is too damped) along b and 2.74 eV along c.", "Up to 8 eV, the mean ε₂ of the transitions between bands has local peaks of 52 at 0.8 eV and 7.8 at 5.5 eV. For light polarised along c, the ε₂ of the transitions between bands is already over 1 at 0.3 eV, the lowest energy that is looked at, so no onset is given. But it falls under 1 higher up. Counting only energies below 5 eV, it stays there longest from 2.85 eV, and that stretch ends at 3.23 eV. It is over 1 at the plasmon, so no clear window, in which it would stay under 1, opens there.", "At 633 nm, depending on the polarisation, it reflects 64% along a, 69% along b and 68% along c, a contrast of 5 points.", "Between 0.5 and 5 eV, a small sphere of it in water absorbs with its most prominent peak at 2.40 eV, where its cross-section for each volume is 86 μm² per μm³ and ε is −2.8 + 2.5i for the polarisation that absorbs most. The sphere's plasmon needs ε₁ near −3.5 and a small ε₂.", "From 0.52 eV to 0.74 eV, ε₁ is negative for one polarisation and positive for another, and that is the widest of several such stretches. But to count as hyperbolic it has to be larger in size than ε₂ in both, and no such range is 0.05 eV wide. Within that stretch it comes nearest at 0.60 eV, where ε is 14 + 45i along a, 4.3 + 45i along b and −75 + 26i along c.", "The remaining notes are on the crystal's structure and ground state.", "Another structure of this formula, one built by analogy with a form of Y₄SeS₃, in space group P6_3/mmc, lies 21 meV per atom below the crystal."]}, "run_times": {"this_property": ["r²SCAN single point with independent-particle optics (8 atoms, 384 k-points, 64 empty bands): 23 min on 4 vCPUs (AMD EPYC)."]}}